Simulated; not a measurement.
{"formula": "BaGeF", "space_group": "R-3m", "property": "plasma frequency and Fermi velocity", "method": {"name": "r²SCAN", "program": "The DFT code and BoltzTraP2 26.3.1", "known_error": "In our tests on 28 metals, its plasma frequencies missed the measured ones by 13% in the median and were mostly too high, most of all in the magnets Fe and FeSn, at 1.7 and 2.6 times the measured."}, "notes": ["BoltzTraP2 interpolated the bands from 3000 irreducible k-points. The sums over the Fermi surface are at 300 K, without spin–orbit coupling. The plasma frequency is Drude's, unscreened. All electrons are taken to have one mean free path λ, which isn't calculated. Correlations that make electrons heavier are left out."], "caution": "Some of these results are doubtful; see the notes after them.", "structure": {"cell": {"a": 4.278, "c": 27.215}, "sites": [["Ba", "6c", 0, 0, 0.0993], ["Ge", "6c", 0, 0, 0.351], ["F", "6c", 0, 0, 0.1977]], "relaxed_in": "r²SCAN", "starting_structure": "a calculated one from the Alexandria database"}, "values": {"plasma_frequency_eV": 0.52, "rms_fermi_velocity_1e5_m_per_s": 2.82, "resistivity_times_mean_free_path_1e-16_ohm_m2": 683, "lowest_plasma_frequency_eV": 0.2, "highest_plasma_frequency_eV": 0.62, "resistivity_times_mean_free_path_along_best_axis_1e-16_ohm_m2": 530, "resistivity_times_mean_free_path_along_worst_axis_1e-16_ohm_m2": null}, "ground_state": {"method": "r²SCAN", "program": "dft", "energy_above_hull_meV_per_atom": 50, "magnetic_order": "none"}, "notes_on_the_results": {"notes": ["The plasma frequency is 0.62 eV in the ab plane and 0.20 along c, with a root mean square of 0.52. On their own k-mesh, these sums have 0.031 states per eV and atom at the Fermi level.", "The resistivity times λ is 530 × 10⁻¹⁶ Ω m² in the ab plane and 1600 along c, with a harmonic mean of 683. A product of over 999 isn't given as a value, since it is only rough, and the k-mesh's noise can make it far too low.", "A plasma frequency under 0.2 eV may be mostly the k-mesh's noise.", "In this method it has few carriers, whose number rests on a slight overlap of the bands, so these figures are only rough.", "The remaining notes are on the crystal's structure and ground state.", "The ground state's bands, in r²SCAN, touch or overlap only slightly, and that functional can close a real gap."]}, "run_times": {"this_property": ["r²SCAN single point with band energies, 2 runs (6 atoms, 392 k-points): 12 s (bands at 66 k-points) and 17 s (bands at 144 k-points) on 4 vCPUs (AMD EPYC).", "r²SCAN single point with band energies, 7 runs (6 atoms, 392 k-points): from 7 s (bands at 438 k-points) to 23 s (bands at 3,000 k-points) on 16 vCPUs (AMD EPYC), summing to 74 s.", "BoltzTraP2, band interpolation and Boltzmann transport, 5 runs (6 atoms, 2 bands): from 2 s (66 irreducible k-points) to 66 s (3,000 irreducible k-points) on 4 vCPUs, summing to 82 s.", "Together these used 27 vCPU-minutes."]}}